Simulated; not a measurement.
{"subject": "A step of wet etching: the Si–Si bond of SiH₃–SiH₃, attacked in water by HO₂⁻, as an oxidant, with no further water molecules", "context": "The cluster is a free molecule that stands for one site of silicon, with no lattice to hold it. The etchant is met in the SC-1 clean. Clusters and etchants are crossed systematically, so this needn't be a workable etch, and one step's rate isn't a film's etch rate.", "cluster_smiles": "[SiH3:1][SiH3:2]", "etchant_smiles": "[O-:3][OH:4]", "numbered_atoms": "1 is the centre, 2 leaves it, and 3 or an atom like it attacks, and parts from 4. Protons on N, O, S and halogens are free to move, so the names are of the starting forms.", "total_charge": -1, "method": {"search": "A learned potential (OrbMol-v2), with a correction for the solvent that we fitted to DFT, searched at random for the complexes, intermediates and saddles, with protons passing directly or by way of the other molecules. It kept only paths on which the named etchant breaks the named bond, though a water may bind the centre too, and which leave the cluster's other bonds whole. So an attack by another of the molecules, on another bond or on a capping group may be faster. Most of that search ran on a quicker network that we taught to copy the potential, which then refined the lowest. All structures are closed shells, so no path by way of radicals, or of the solid's own electrons and holes, was searched.", "structures_and_vibrations": "B3LYP-D4 in PySCF, in a C-PCM continuum of water with SMD's radii (but at least 2 Å for metals), then converged the lowest candidates, followed each saddle downhill to both its ends by relaxations in short steps, and gave the vibrations, by differences of its forces. Its basis is def2-SVP on H to F, and def2-TZVP on heavier atoms without the main groups' f functions, with diffuse functions on N, chalcogens and halogens. Every structure, vibration and energy here is from DFT or beyond. ", "energies": "Final energies are single points by PySCF, in the def2-TZVPD basis with density fitting, in SMD's continuum of water at 25 °C, with SMD18's radii for Br and I and at least 2 Å for each metal. Elements past Kr have def2's scalar-relativistic core potentials, and there is no other relativity, no spin–orbit coupling and no counterpoise correction. The second continuum is C-PCM, with 1.2 times the van der Waals radii (1.32 Å for H, and at least 2.4 Å for metals) and no surface tensions. The values in a vacuum are on the same structures. There most ions with two or more negative charges don't bind their last electrons, which only the basis holds in. CCSD(T) is a composite estimate of its basis limit in a vacuum, with ωB97M-V's solvation energy added: Hartree–Fock in quadruple zeta, MP2's correlation extrapolated from triple and quadruple zeta (both by PySCF), and Psi4's DLPNO-CCSD(T) less its local MP2 in triple zeta, with its normal cut-offs, but for a tight one on pairs and looser ones on triples. The bases are jun-cc-pV(n+d)Z for H, B to F and Al to Cl, cc-pwCVnZ for the d block, and aug-cc-pwCVnZ less its highest diffuse shell for the heavier p block, with core potentials from Cu on. The d block's outer cores and the heavier p block's d shells are correlated, and other cores are frozen. On 14 small reactions of ours, the local approximation was 0.014 eV (0.6% of their mean size) from canonical CCSD(T) on average, and at most 0.04 eV (3%), and bound every complex a little too weakly.", "charges_and_bond_orders": "Charges, Wiberg's bond orders (both in intrinsic atomic orbitals) and frontier levels are ωB97M-V's in SMD. Atoms are numbered by their lines in that point's own structure, and angles are in degrees.", "free_energies": "A free energy adds to each method's energy the zero-point and thermal terms of a rigid rotor and harmonic oscillator, with Grimme's free-rotor entropy for soft modes, at 1 mol/L. Each state is the lowest arrangement that was found for it, with no symmetry number or entropy of conformers, so values are for one bond. Changes of conformer and of hydrogen bonds, the moves of protons away from an intermediate's centre or within the reactants' and products' complexes, and a metal's uptake of water are all taken to be fast.", "barriers_and_rates": "The barrier is the largest rise in free energy along the path, from the separate reactants, their complex, or any intermediate that is reached before that rise's top. B3LYP-D4, with estimated thermal terms, judges which minima off the path are so reached. But where such a minimum seemed deep enough to raise the barrier, and its way in lay within about 30 kJ/mol of that top, ωB97M-V at 25 °C settles it for all methods. Every method's barrier is along the path that is lowest by ωB97M-V, which needn't be its own lowest. Rates are Eyring's, with no tunnelling or recrossing. The continuum is that of pure water at 25 °C at every temperature, which is a rough stand-in for a hot or concentrated bath, and its own entropy is counted in the energy. Bringing molecules together costs a gas's entropy here, so a barrier from the separate reactants probably grows too fast with temperature, by roughly 15 kJ/mol in 100 K, and these rates give no reliable activation energy."}, "known_errors": "These calculations missed their check against measurements, in every method. On 31 measured rates of molecules in water, ωB97M-V's barriers are 13 kJ/mol (17%) off on average, which is over a hundredfold in rate. It orders 49 of 53 clearly different pairs of molecules' rates rightly, but its differences are about as far off as the measured ones are large. Against 19 etch rates of Si, Ge and their compounds, each taken as one site's barrier, it's 27 kJ/mol (30%) off, and orders only 16 of 21 clear pairs rightly, so it doesn't predict selectivities. Its 22 activation energies are 30 kJ/mol (51%) too low on average. No molecule tested an oxidation, fluoride's attack on Si, or any bond of Si or Ge but Si–O, and nothing tested HfO₂, ZrO₂, a low-k film or any III–V compound but AlN. For Si–Si and Si–H bonds, ωB97M-V's barriers are 4 kJ/mol (5%) off on average against five etch rates of silicon, in baths with no oxidant. The continuum alone hydrates a small ion too weakly, so with few waters the separate reactants lie too high, by tens of kJ/mol where there are none, and the levels above them are too low. The barrier can still be much higher, with so little water to carry a proton or hydrate the group that leaves. In our oxidations by peroxides, ωB97M-V is on average 14 kJ/mol (about 12% of the barrier) above CCSD(T) at 100 highest saddles whose O–O is over 1.7 Å, by up to 49, but on average level with it at 292 shorter ones. So a barrier with a long O–O is probably too high, and its choice between two mechanisms with unlike O–O lengths is unreliable. The products' complex is the lowest oxidised form that was found, which may lie further steps beyond the last saddle. In our own tests, three new searches in place of the one, with an earlier and less thorough way of following them up, moved 102 barriers by 4 kJ/mol (6%) on average, 13 of them by over 10, and by at most 26. Converging and vibrating the structures again in a triple-zeta basis on every atom moved 21 smaller cases' barriers by 1.2 kJ/mol (1.4%) on average, and by at most 4. The forces leave out the grid's response. Adding it, on a finer grid, moved 34 structures' free energies by 0.3 kJ/mol on average (0.4% of a typical barrier), and by at most 3.", "separate_reactants": {"about": "The zero of every level is the cluster alone at 1 mol/L, and the etchant together with its waters at 1 mol/L, each in the continuum.", "cluster": {"centre": "Si1", "centre's_charge": 0.39, "centre's_neighbours": [{"atoms": "Si1–Si2", "group": "SiH₃, which leaves", "length_ang": 2.348, "bond_order": 1.01, "charge": 0.39}, {"atoms": "Si1–H3", "group": "H", "length_ang": 1.487, "bond_order": 0.96, "charge": -0.13, "angle_from_the_leaving_atom": 110}, {"atoms": "Si1–H4", "group": "H", "length_ang": 1.487, "bond_order": 0.96, "charge": -0.13, "angle_from_the_leaving_atom": 110}, {"atoms": "Si1–H5", "group": "H", "length_ang": 1.487, "bond_order": 0.96, "charge": -0.13, "angle_from_the_leaving_atom": 110}], "highest_filled_eV": -10.248, "lowest_empty_eV": 1.155}, "etchant_with_its_waters": {"molecules": "HO₂⁻", "highest_filled_eV": -8.118}}, "mechanism": "oxidation in several steps", "lowest_path_found": [{"point": "the reactants' complex", "molecules": "Si₂H₆ + HO₂⁻", "free_energy_at_25_C_kJ_per_mol": {"ωB97M-V": 22.8, "PBE0-D3(BJ)": 23.4, "r²SCAN-D4": 21.8, "LC-ωPBE-D3(BJ)": 24.3, "CCSD(T)": 23.5, "ωB97M-V in C-PCM": 26.9}, "energy_without_thermal_terms_by_ωB97M-V_kJ_per_mol": -8.8, "centre": "Si1", "centre's_charge": 0.39, "centre's_neighbours": [{"atoms": "Si1–Si2", "group": "SiH₃, which leaves", "length_ang": 2.347, "bond_order": 1.01, "charge": 0.39}, {"atoms": "Si1–H5", "group": "H", "length_ang": 1.487, "bond_order": 0.96, "charge": -0.13, "angle_from_the_leaving_atom": 110}, {"atoms": "Si1–H6", "group": "H", "length_ang": 1.487, "bond_order": 0.96, "charge": -0.13, "angle_from_the_leaving_atom": 110}, {"atoms": "Si1–H7", "group": "H", "length_ang": 1.487, "bond_order": 0.96, "charge": -0.14, "angle_from_the_leaving_atom": 111}], "imaginary_modes_counted_as_real_per_cm": ["15i"]}, {"point": "saddle 1", "what": "Between the two ends of its descents, Si2–O3 forms.", "unstable_mode_per_cm": "64i", "that_mode_mostly_changes": ["Si2–O3"], "free_energy_at_25_C_kJ_per_mol": {"ωB97M-V": 30.2, "PBE0-D3(BJ)": 31.5, "r²SCAN-D4": 28.4, "LC-ωPBE-D3(BJ)": 33.0, "CCSD(T)": 31.3, "ωB97M-V in C-PCM": 30.8}, "energy_without_thermal_terms_by_ωB97M-V_kJ_per_mol": -6.9, "centre": "Si1", "centre's_charge": 0.39, "centre's_neighbours": [{"atoms": "Si1–Si2", "group": "SiH₃, which leaves", "length_ang": 2.352, "bond_order": 1.01, "charge": 0.39}, {"atoms": "Si1–H5", "group": "H", "length_ang": 1.488, "bond_order": 0.95, "charge": -0.14, "angle_from_the_leaving_atom": 111}, {"atoms": "Si1–H6", "group": "H", "length_ang": 1.488, "bond_order": 0.95, "charge": -0.14, "angle_from_the_leaving_atom": 110}, {"atoms": "Si1–H7", "group": "H", "length_ang": 1.486, "bond_order": 0.97, "charge": -0.13, "angle_from_the_leaving_atom": 111}], "other_changing_bonds": [{"atoms": "Si2–O3", "length_ang": 3.551, "bond_order": 0}]}, {"point": "intermediate 1", "what": "an intermediate with the bond whole", "molecules": "Si₂H₇O₂⁻", "free_energy_at_25_C_kJ_per_mol": {"ωB97M-V": -8.6, "PBE0-D3(BJ)": -9.8, "r²SCAN-D4": -18.4, "LC-ωPBE-D3(BJ)": -0.5, "CCSD(T)": -5.4, "ωB97M-V in C-PCM": -34.1}, "energy_without_thermal_terms_by_ωB97M-V_kJ_per_mol": -51.1, "centre": "Si1", "centre's_charge": 0.3, "centre's_neighbours": [{"atoms": "Si1–Si2", "group": "SiH₃(O), which leaves", "length_ang": 2.371, "bond_order": 0.91, "charge": 0.57}, {"atoms": "Si1–H5", "group": "H", "length_ang": 1.494, "bond_order": 0.94, "charge": -0.16, "angle_from_the_leaving_atom": 121}, {"atoms": "Si1–H6", "group": "H", "length_ang": 1.496, "bond_order": 0.96, "charge": -0.15, "angle_from_the_leaving_atom": 108}, {"atoms": "Si1–H7", "group": "H", "length_ang": 1.496, "bond_order": 0.96, "charge": -0.15, "angle_from_the_leaving_atom": 109}]}, {"point": "saddle 2", "what": "Between the two ends of its descents, Si1–O3 forms and Si2–O3 breaks.", "unstable_mode_per_cm": "87i", "that_mode_mostly_changes": ["Si2–O3", "Si1–O3"], "free_energy_at_25_C_kJ_per_mol": {"ωB97M-V": 20.2, "PBE0-D3(BJ)": 22.0, "r²SCAN-D4": 15.9, "LC-ωPBE-D3(BJ)": 26.7, "CCSD(T)": 25.2, "ωB97M-V in C-PCM": 4.2}, "energy_without_thermal_terms_by_ωB97M-V_kJ_per_mol": -24.9, "centre": "Si1", "centre's_charge": 0.41, "centre's_neighbours": [{"atoms": "Si1–Si2", "group": "SiH₃, which leaves", "length_ang": 2.322, "bond_order": 1.0, "charge": 0.42}, {"atoms": "Si1–O3", "group": "O(O)", "length_ang": 2.56, "bond_order": 0.1, "charge": -0.69, "hydrogen_bonds_accepted": 0, "angle_from_the_leaving_atom": 63}, {"atoms": "Si1–H5", "group": "H", "length_ang": 1.492, "bond_order": 0.94, "charge": -0.16, "angle_from_the_leaving_atom": 113}, {"atoms": "Si1–H6", "group": "H", "length_ang": 1.507, "bond_order": 0.89, "charge": -0.2, "angle_from_the_leaving_atom": 112}, {"atoms": "Si1–H7", "group": "H", "length_ang": 1.487, "bond_order": 0.95, "charge": -0.15, "angle_from_the_leaving_atom": 113}], "other_changing_bonds": [{"atoms": "Si2–O3", "length_ang": 2.556, "bond_order": 0.1}]}, {"point": "intermediate 2", "what": "an adduct", "molecules": "Si₂H₇O₂⁻", "free_energy_at_25_C_kJ_per_mol": {"ωB97M-V": -9.1, "PBE0-D3(BJ)": -10.3, "r²SCAN-D4": -18.9, "LC-ωPBE-D3(BJ)": -1.0, "CCSD(T)": -5.9, "ωB97M-V in C-PCM": -34.6}, "energy_without_thermal_terms_by_ωB97M-V_kJ_per_mol": -51.0, "centre": "Si1", "centre's_charge": 0.57, "centre's_neighbours": [{"atoms": "Si1–Si2", "group": "SiH₃, which leaves", "length_ang": 2.371, "bond_order": 0.91, "charge": 0.3}, {"atoms": "Si1–O4", "group": "O(O)", "length_ang": 1.879, "bond_order": 0.38, "charge": -0.62, "hydrogen_bonds_accepted": 0, "angle_from_the_leaving_atom": 86}, {"atoms": "Si1–H5", "group": "H", "length_ang": 1.576, "bond_order": 0.75, "charge": -0.3, "angle_from_the_leaving_atom": 87}, {"atoms": "Si1–H6", "group": "H", "length_ang": 1.5, "bond_order": 0.9, "charge": -0.2, "angle_from_the_leaving_atom": 122}, {"atoms": "Si1–H7", "group": "H", "length_ang": 1.505, "bond_order": 0.9, "charge": -0.2, "angle_from_the_leaving_atom": 123}]}, {"point": "saddle 3", "what": "Between the two ends of its descents, Si2–O4 forms, Si1–Si2 breaks and O3–O4 breaks.", "unstable_mode_per_cm": "383i", "that_mode_mostly_changes": ["O3–O4", "Si2–O4"], "free_energy_at_25_C_kJ_per_mol": {"ωB97M-V": 17.2, "PBE0-D3(BJ)": 5.2, "r²SCAN-D4": -20.9, "LC-ωPBE-D3(BJ)": 37.9, "CCSD(T)": 9.9, "ωB97M-V in C-PCM": -10.5}, "energy_without_thermal_terms_by_ωB97M-V_kJ_per_mol": -21.2, "centre": "Si1", "centre's_charge": 0.72, "centre's_neighbours": [{"atoms": "Si1–Si2", "group": "SiH₃, which leaves", "length_ang": 2.496, "bond_order": 0.65, "charge": 0.24}, {"atoms": "Si1–O4", "group": "O(O)", "length_ang": 1.747, "bond_order": 0.58, "charge": -0.6, "hydrogen_bonds_accepted": 0, "angle_from_the_leaving_atom": 72}, {"atoms": "Si1–H5", "group": "H", "length_ang": 1.509, "bond_order": 0.86, "charge": -0.22, "angle_from_the_leaving_atom": 93}, {"atoms": "Si1–H6", "group": "H", "length_ang": 1.509, "bond_order": 0.87, "charge": -0.21, "angle_from_the_leaving_atom": 93}, {"atoms": "Si1–H7", "group": "H", "length_ang": 1.54, "bond_order": 0.76, "charge": -0.27, "angle_from_the_leaving_atom": 163}], "other_changing_bonds": [{"atoms": "Si2–O4", "length_ang": 2.563, "bond_order": 0.16}, {"atoms": "O3–O4", "length_ang": 1.598, "bond_order": 0.84}]}, {"point": "the products' complex", "molecules": "SiH₄O + SiH₃O⁻", "free_energy_at_25_C_kJ_per_mol": {"ωB97M-V": -521.8, "PBE0-D3(BJ)": -503.3, "r²SCAN-D4": -522.4, "LC-ωPBE-D3(BJ)": -510.1, "CCSD(T)": -529.1, "ωB97M-V in C-PCM": -544.3}, "energy_without_thermal_terms_by_ωB97M-V_kJ_per_mol": -563.8, "centre": "Si1", "centre's_charge": 1.03, "centre's_neighbours": [{"atoms": "Si1–Si2", "group": "SiH₃(O), which leaves", "length_ang": 4.113, "bond_order": 0, "charge": 1.02}, {"atoms": "Si1–O3", "group": "OH", "length_ang": 1.635, "bond_order": 0.82, "charge": -0.99, "hydrogen_bonds_accepted": 0}, {"atoms": "Si1–H5", "group": "H", "length_ang": 1.49, "bond_order": 0.89, "charge": -0.21}, {"atoms": "Si1–H6", "group": "H", "length_ang": 1.49, "bond_order": 0.89, "charge": -0.21}, {"atoms": "Si1–H7", "group": "H", "length_ang": 1.486, "bond_order": 0.92, "charge": -0.18}]}], "barrier": {"at_25_C_kJ_per_mol": {"ωB97M-V": 30.2, "PBE0-D3(BJ)": 31.8, "r²SCAN-D4": 34.3, "LC-ωPBE-D3(BJ)": 38.9, "CCSD(T)": 31.3, "ωB97M-V in C-PCM": 38.3}, "range_over_the_methods_kJ_per_mol": 8.7, "that_range_as_percent_of_ωB97M-V's_barrier": 29, "by_ωB97M-V_it_runs": "from the separate reactants to saddle 1", "its_parts_by_ωB97M-V_kJ_per_mol": {"energy_in_a_vacuum": -47.7, "the_continuum": 40.7, "zero_point_energy": 4.3, "thermal_enthalpy": 1.5, "minus_T_times_entropy": 31.3}, "the_same_rise_by_the_structures'_B3LYP-D4_kJ_per_mol": 29.9}, "rates": [{"celsius": 25, "barrier_by_ωB97M-V_kJ_per_mol": 30.2, "log10_of_the_rate_per_second_with_1_mol_per_L_of_etchant": {"ωB97M-V": 7.5, "PBE0-D3(BJ)": 7.2, "r²SCAN-D4": 6.8, "LC-ωPBE-D3(BJ)": 6.0, "CCSD(T)": 7.3, "ωB97M-V in C-PCM": 6.1}, "log10_of_the_dilute_rate_constant_from_the_separate_reactants_by_ωB97M-V_L_per_mol_s": 7.5}, {"celsius": 80, "barrier_by_ωB97M-V_kJ_per_mol": 36.5, "log10_of_the_rate_per_second_with_1_mol_per_L_of_etchant": {"ωB97M-V": 7.5, "PBE0-D3(BJ)": 7.3, "r²SCAN-D4": 7.7, "LC-ωPBE-D3(BJ)": 6.2, "CCSD(T)": 7.3, "ωB97M-V in C-PCM": 7.1}}], "another_path": {"mechanism": "oxidation in several steps", "points": ["the reactants' complex", "saddle 1", "intermediate 1", {"point": "saddle 4", "what": "Between the two ends of its descents, Si1–O4 forms, Si1–Si2 breaks and O3–O4 breaks.", "unstable_mode_per_cm": "537i", "that_mode_mostly_changes": ["O3–O4", "Si1–O4"], "free_energy_at_25_C_kJ_per_mol": {"ωB97M-V": 24.2, "PBE0-D3(BJ)": 11.5, "r²SCAN-D4": -20.8, "LC-ωPBE-D3(BJ)": 50.5, "CCSD(T)": 14.2, "ωB97M-V in C-PCM": -2.0}, "energy_without_thermal_terms_by_ωB97M-V_kJ_per_mol": -12.5, "centre": "Si1", "centre's_charge": 0.32, "centre's_neighbours": [{"atoms": "Si1–Si2", "group": "SiH₃(O), which leaves", "length_ang": 2.464, "bond_order": 0.68, "charge": 0.69}, {"atoms": "Si1–O4", "group": "O(O)(Si)", "length_ang": 2.492, "bond_order": 0.21, "charge": -0.63, "hydrogen_bonds_accepted": 0, "angle_from_the_leaving_atom": 42}, {"atoms": "Si1–H5", "group": "H", "length_ang": 1.498, "bond_order": 0.94, "charge": -0.16, "angle_from_the_leaving_atom": 105}, {"atoms": "Si1–H6", "group": "H", "length_ang": 1.497, "bond_order": 0.94, "charge": -0.16, "angle_from_the_leaving_atom": 105}, {"atoms": "Si1–H7", "group": "H", "length_ang": 1.492, "bond_order": 0.94, "charge": -0.16, "angle_from_the_leaving_atom": 128}], "other_changing_bonds": [{"atoms": "O3–O4", "length_ang": 1.669, "bond_order": 0.76}]}, "the products' complex"], "barrier_at_25_C_kJ_per_mol": {"ωB97M-V": 32.8, "PBE0-D3(BJ)": 31.5, "r²SCAN-D4": 28.4, "LC-ωPBE-D3(BJ)": 51.1, "CCSD(T)": 31.3, "ωB97M-V in C-PCM": 32.1}}, "net_reaction": {"about": "That bond's reaction with the neutral reagent, between separate molecules in the continuum with no explicit water, each at 1 mol/L but for water, which is pure. The path's own products may differ from these, as by taking up water. Against eight measured equilibria, ωB97M-V's net reactions are 28 kJ/mol (109%) too favourable for the four in which HF replaces a borate's OH, and 6 (47%) off on average for the rest.", "smiles": "OO + [SiH3][SiH3] >> O + [SiH3]O[SiH3]", "free_energy_at_25_C_kJ_per_mol": {"ωB97M-V": -502.7, "PBE0-D3(BJ)": -475.6, "r²SCAN-D4": -489.2, "LC-ωPBE-D3(BJ)": -490.9, "CCSD(T)": -512.1, "ωB97M-V in C-PCM": -504.9}, "energy_without_thermal_terms_by_ωB97M-V_kJ_per_mol": -517.6}, "starts_in_the_search": 13797, "series": ["Si–SiH₃, with H or SiH₃ on the centre, in which what changes is the number of SiH₃ groups on the centre", "Si–SiH₃, with H or OH on the centre, in which what changes is the number of OH groups on the centre", "Si–SiH₃, with H or F on the centre, in which what changes is the number of F groups on the centre", "MH₃–M′H₃, in which what changes is the elements M and M′", "Si–SiH₃, with H or NH₂ on the centre, in which what changes is the number of NH₂ groups on the centre", "SiH₃–SiH₃ with each etchant"], "structures_ang": {"the separate cluster": ["Si 0.959 0.636 -0.232", "Si -0.959 -0.636 0.233", "H 0.786 1.385 -1.506", "H 1.211 1.614 0.860", "H 2.148 -0.247 -0.360", "H -1.225 -1.594 -0.873", "H -0.777 -1.407 1.492", "H -2.143 0.249 0.387"], "the reactants' complex": ["Si 1.200 0.874 -0.241", "Si -1.139 0.994 -0.384", "O -0.218 -2.862 0.482", "O -0.641 -2.266 1.774", "H 1.803 0.995 -1.596", "H 1.725 1.976 0.607", "H 1.633 -0.421 0.348", "H -1.532 2.234 -1.106", "H -1.678 -0.173 -1.129", "H -1.751 1.027 0.969", "H 0.599 -2.379 0.275"], "saddle 1": ["Si 1.129 -0.601 -0.593", "Si 0.538 1.111 0.906", "O -2.341 0.275 -0.997", "O -2.636 -0.912 -0.158", "H 0.115 -1.689 -0.605", "H 2.426 -1.211 -0.192", "H 1.277 -0.074 -1.975", "H 1.736 1.526 1.689", "H 0.031 2.307 0.187", "H -0.493 0.644 1.868", "H -1.783 -1.376 -0.130"], "intermediate 1": ["Si 1.636 0.589 0.374", "Si -0.225 -0.662 -0.395", "O -1.245 0.847 0.063", "O -2.676 0.642 -0.204", "H 1.484 1.990 0.869", "H 2.652 0.648 -0.722", "H 2.295 -0.170 1.481", "H -1.067 -1.517 0.513", "H 0.788 -1.832 -0.691", "H -0.691 -0.600 -1.820", "H -2.951 0.066 0.532"], "saddle 2": ["Si 0.885 -0.691 -0.609", "Si 0.435 1.115 0.779", "O -1.456 0.336 -0.754", "O -2.378 -0.586 -0.079", "H 0.006 -1.867 -0.349", "H 2.267 -1.242 -0.371", "H 0.894 -0.338 -2.053", "H 1.653 1.476 1.594", "H 0.141 2.369 0.036", "H -0.598 0.830 1.809", "H -1.852 -1.403 -0.003"], "intermediate 2": ["Si 0.710 -0.362 -0.093", "Si -0.904 1.020 -1.143", "O 0.312 -0.765 2.633", "O -0.267 -0.057 1.483", "H 1.373 -0.531 -1.513", "H 1.959 0.206 0.514", "H 0.536 -1.847 0.084", "H -1.600 0.225 -2.202", "H -1.984 1.690 -0.357", "H -0.189 2.111 -1.874", "H 0.053 -1.690 2.469"], "saddle 3": ["Si 0.714 0.245 -0.530", "Si -0.458 -1.463 0.862", "O -1.077 2.469 -0.337", "O -0.759 0.959 0.079", "H 2.008 0.091 0.231", "H 0.819 -0.681 -1.717", "H 1.069 1.553 -1.262", "H -1.798 -1.948 0.396", "H -0.640 -1.179 2.323", "H 0.405 -2.696 0.836", "H -0.283 2.648 -0.882"], "the products' complex": ["Si 1.449 1.290 0.655", "Si -1.379 -1.272 -0.880", "O 0.409 0.520 1.654", "O -1.430 -0.843 0.666", "H 0.742 2.113 -0.366", "H 2.341 0.347 -0.077", "H 2.304 2.190 1.473", "H -2.566 -0.805 -1.669", "H -1.324 -2.756 -1.091", "H -0.179 -0.721 -1.594", "H -0.367 -0.063 1.228"], "saddle 4": ["Si 1.629 -0.447 0.117", "Si -0.709 -0.271 -0.641", "O -1.652 1.966 0.959", "O -0.376 0.960 0.577", "H 2.432 -0.492 -1.146", "H 1.745 -1.817 0.711", "H 2.377 0.457 1.038", "H -1.928 -0.859 0.010", "H -1.098 0.613 -1.786", "H -0.358 -1.523 -1.484", "H -2.062 1.414 1.645"]}, "run_times": ["search by a learned potential (OrbMol-v2) plus a model of solvation (11 atoms): 1,042 s on 16 vCPUs (AMD EPYC).", "convergence of saddles, with the descents to their ends, by B3LYP-D4 in C-PCM water, in PySCF, 10 runs (11 atoms): 30 to 288 s each on 4 vCPUs (AMD EPYC, Intel Xeon).", "relaxation of the lowest candidates by B3LYP-D4 in C-PCM water, in PySCF, 11 runs (3 to 11 atoms): 15 to 130 s each on 4 vCPUs (AMD EPYC, Intel Xeon).", "vibrations by B3LYP-D4 in C-PCM water, in PySCF, 13 runs (3 to 11 atoms): 7 to 185 s each on 4 vCPUs (AMD EPYC, Intel Xeon).", "def2-TZVPD single points in PySCF, in four functionals in SMD water, and in ωB97M-V also in C-PCM and a vacuum, 13 runs (3 to 11 atoms): 17 to 159 s each on 4 vCPUs (AMD EPYC, Intel Xeon).", "search by a learned potential (OrbMol-v2) plus a model of solvation, 5 runs (3 to 9 atoms): 10 to 188 s each on 4 vCPUs (AMD EPYC, Intel Xeon)."]}